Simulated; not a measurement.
{"formula": "NaAgCd2Cl6", "space_group": "C2/c", "property": "Bader charges", "method": {"name": "r²SCAN+rVV10, with Bader's analysis of the density", "program": "our DFT code", "known_error": "In our tests on over 100 crystals, our DFT code's and VASP's mean charges of an element differed by 0.01 e in the median, and by about 0.3 e at most, in perchlorates, where our DFT code's match a calculation with all the electrons."}, "notes": ["A Bader charge is not an oxidation state: in a salt it's usually smaller, and in an alloy it also counts how the atoms share the space.", "Our own script averages the atoms' charges, and gives any maximum of the density on a bond between two like atoms of a non-metal or metalloid to those atoms.", "The remaining notes are on the crystal's structure and ground state.", "r²SCAN+rVV10 puts Cu's and Ag's filled d levels too high, so such a compound's gap is typically 1 to 2 eV too narrow, and can close."], "values": {"mean_charges_e": {"Na": 0.88, "Ag": 0.64, "Cd": 1.18, "Cl": -0.65}, "mean_basin_volumes_Å3": {"Na": 9.2, "Ag": 19.2, "Cd": 19.8, "Cl": 31.5}}, "structure": {"cell": {"a": 13.115, "b": 11.487, "c": 6.892, "beta": 96.64}, "sites": [["Na", "4e", 0, 0.2327, 0.25], ["Ag", "4e", 0, 0.5895, 0.25], ["Cd", "8f", 0.2049, 0.1007, 0.7623], ["Cl", "8f", 0.1132, 0.4123, 0.1113], ["Cl", "8f", 0.1283, 0.269, 0.5894], ["Cl", "8f", 0.1298, 0.0779, 0.0873]], "relaxed_in": "r²SCAN+rVV10", "starting_structure": "a calculated one from the Alexandria database"}, "ground_state": {"method": "r²SCAN+rVV10", "program": "our DFT code", "energy_above_hull_meV_per_atom": 70, "magnetic_order": "none"}, "run_times": {"this_property": ["Our DFT code, r²SCAN+rVV10 single point with Bader charges (20 atoms, 90 k-points): 26 s on 16 vCPUs (Intel Xeon)."]}}